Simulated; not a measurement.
{"formula": "Sc2S3", "space_group": "Fddd", "property": "electric field gradients and quadrupole couplings", "method": {"name": "r²SCAN", "program": "dft", "known_error": "In our tests on 74 crystals, 83 quadrupole couplings of various elements lay typically 10% from the measured ones, and within 25% four times in five, though small ones can be far off."}, "notes": ["The gradients are for atoms at rest. Vzz is the tensor's principal value of largest size. A coupling is the size of eQVzz/h, for the isotope's tabulated quadrupole moment Q (Stone, IAEA, INDC(NDS)-0833, 2021). A site's number counts its element's sites in the structure's order.", "The remaining notes are on the crystal's structure and ground state.", "The gap in r²SCAN is typically 20 to 30% too narrow, by our tests."], "structure": {"origin_choice": 2, "cell": {"a": 7.413, "b": 10.42, "c": 22.12}, "sites": [["Sc", "16g", 0.125, 0.125, 0.0414], ["Sc", "16g", 0.125, 0.125, 0.3774], ["S", "16e", 0.3653, 0.125, 0.125], ["S", "32h", 0.1166, 0.3702, 0.2056]], "relaxed_in": "r²SCAN", "starting_structure": "a calculated one from the Materials Project"}, "values": {"sites": {"Sc1": {"Vzz_1e21_V_per_m2": -1.42, "asymmetry": 0.17, "Vzz_axis": "along b (towards a neighbouring S)", "isotope": "45Sc", "quadrupole_coupling_size_MHz": 7.58, "highest_NQR_line_MHz": 1.62}, "Sc2": {"Vzz_1e21_V_per_m2": 1.26, "asymmetry": 0.2, "Vzz_axis": "along b (towards a neighbouring S)", "isotope": "45Sc", "quadrupole_coupling_size_MHz": 6.72, "highest_NQR_line_MHz": 1.43}, "S1": {"Vzz_1e21_V_per_m2": 2.04, "asymmetry": 0.53, "isotope": "33S", "quadrupole_coupling_size_MHz": 3.42, "highest_NQR_line_MHz": 1.79}, "S2": {"Vzz_1e21_V_per_m2": 1.57, "asymmetry": 0.48, "isotope": "33S", "quadrupole_coupling_size_MHz": 2.64, "highest_NQR_line_MHz": 1.37}}}, "ground_state": {"method": "r²SCAN", "program": "dft", "energy_above_hull_meV_per_atom": 0, "magnetic_order": "none"}, "run_times": {"this_property": ["r²SCAN single point with electric field gradients (20 atoms, 96 k-points): 25 s on 4 vCPUs (Intel Xeon)."]}}